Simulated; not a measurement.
{"formula": "HoTaO4", "space_group": "P2/c", "property": "refractive index and optical absorption", "method": {"name": "r²SCAN by independent particles, moved to HSE06's gap, without excitons, local fields, phonons or spin–orbit coupling", "program": "our DFT code"}, "notes": ["The 4f electrons of Ho are held in the core, so every transition from or to them is missing, and the real crystal can absorb light below these onsets.", "The onsets share the error of HSE06's gap. In our tests on 35 oxides of early transition metals to which it gave over 4 eV, HSE06's gap was always wider than the measured one, mostly an edge of absorption, by 1.0 eV on average.", "Coordinates of k are in the reciprocal axes of the conventional cell.", "The remaining notes are on the crystal's structure and ground state.", "Ho is calculated as trivalent, with its 4f electrons held in the core, so their moment and levels are left out. Its PAW file is pslibrary's, regenerated with an added f projector that was set by agreement with VASP.", "The gap in r²SCAN is usually too narrow, but the 4f levels that are left out, above all Pr's and Tb's, can really lie inside a wide gap, and make the real one narrower still.", "The ground state's values with spin–orbit coupling are our DFT code's without it, plus the changes that VASP finds in r²SCAN, since our DFT code can't add it with our PAW files that hold 4f electrons in the core."], "caution": "Some of these results are doubtful; see the notes after them.", "structure": {"cell": {"a": 5.092, "b": 5.421, "c": 5.284, "beta": 96.42}, "sites": [["Ho", "2e", 0, 0.2347, 0.25], ["Ta", "2f", 0.5, 0.6968, 0.25], ["O", "4g", 0.2502, 0.0811, 0.5975], ["O", "4g", 0.2663, 0.4378, 0.9907]], "relaxed_in": "r²SCAN", "starting_structure": "a calculated one from the Materials Project"}, "values": {"refractive_index_at_long_wavelengths": 2.04, "electronic_permittivity": 4.16, "refractive_index_at_589_nm": 2.07, "refractive_index_at_589_nm_by_polarisation": {"at 15° from c": 2.02, "along b": 2.05, "at 21° from a": 2.14}, "birefringence_at_long_wavelengths": 0.11, "birefringence_at_589_nm": 0.119, "abbe_number": 44, "onset_of_direct_absorption_at_1_per_μm_eV": 6.14, "onset_above_band_gap_eV": 0.44, "onset_of_direct_absorption_at_10_per_μm_eV": 6.36, "direct_absorption_at_589_nm_per_μm": 0, "efficiency_of_an_ideal_solar_cell_0.5_μm_thick_by_direct_absorption_percent": 0.0}, "ground_state": {"method": "r²SCAN", "program": "our DFT code", "energy_above_hull_meV_per_atom": 0, "magnetic_order_without_4f_moments": "none"}, "notes_on_the_results": {"notes": ["Every transition is moved up by 1.14 eV, which makes the least direct gap 6.13 eV, as in HSE06. The band gap in HSE06 is 5.70 eV, and without phonons nothing is absorbed between the two.", "The transition across r²SCAN's least direct gap, at a point near k = (0, 0.07, 0), is weak: its Kane energy 2|p|²/m is 0.05 eV, as a mean over polarisations. The first transition at that point whose mean Kane energy is 1 eV or more lies 0.62 eV higher.", "Some polarisation reaches 1 per μm at 6.13 eV, and at 6.27 eV all of them do, a spread of 0.14 eV. The first polarisation lies at 42° from a and the last at 42° from c, 84° apart.", "Up to 13 eV, the mean ε₂, smoothed, has peaks of 5.8 at 7.1 eV and 5.9 at 11.3 eV.", "Spin–orbit coupling, which is left out, narrows the least direct gap by an estimated 0.08 eV, and may move the onsets by as much."], "on_the_method": {"known_error": "We have no test with 4f electrons held in the core, and in our tests on 54 other crystals with direct gaps over 1.2 eV, it missed the refractive index measured below the gap by 3% on average."}}, "run_times": {"this_property": ["Our DFT code, HSE06 single point with band energies (12 atoms, 40 k-points, bands at 9 k-points): 70 s on 16 vCPUs (AMD EPYC).", "Our DFT code, r²SCAN single point with independent-particle optics, 2 runs (12 atoms, 126 k-points): 17 s (1 k-point for the optics, 42 empty bands) and 2.4 min (54 empty bands) on 4 vCPUs (AMD EPYC).", "Together these used 29 vCPU-minutes."]}}